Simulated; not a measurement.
{"material": "Pd(111) on V₂C(110) (ζ-Fe₂N structure)", "family": "metal films on ceramics with which they would react", "design": {"metal": "Pd(111)", "substrate": "V2C(110)"}, "interface": "Pd(111) on V₂C(110) (ζ-Fe₂N structure)", "metal_structure": "fcc", "model": "A clean film on a clean face, at 0 K. It is strained to a common cell with at least six of its atoms to a layer, and never to a smaller one or a multiple of that, even where the two lattices match, so it usually meets the face at many different sites. The work of adhesion is the work to part them, or twice the metal's surface energy if that is less. The contact angle follows from it by the Young–Dupré equation.", "method": "r²SCAN+rVV10 with PAW at 450 eV, in the DFT code. The learned potential PET-MAD searched for the face's reconstruction and the film's placing, and DFT relaxed the lowest that it found, with the ceramic's lower half held and the film's outer layers rigid. There is no dipole correction. Each material's crystal and surface energy, and an insulator's band edges, were calculated once beforehand, and aren't among this design's timed runs.", "check_against_measurements": {"summary": "This method failed its check. On 45 pairs that would react, changes in the work of adhesion were 1.3 J/m² from those of liquid drops, mostly read at second hand, where 0.45 was allowed and predicting none gives 0.94. Under half of the large changes had the right sign. The drops' works were divided by 0.78, for temperature. A real drop lies on the products of its reaction, while this film lies on the unreacted crystal. The angle was not scored, and the height and any barrier are unchecked.", "properties": {}}, "work_of_adhesion_J_per_m2": 3.78, "work_to_part_J_per_m2": 4.47, "work_to_part_before_sides_relax_J_per_m2": 5.26, "work_to_part_by_PET_MAD_J_per_m2": 3.79, "given_back_as_sides_relax_J_per_m2": {"film": 0.4, "ceramic": 0.39}, "contact_angle_degrees": 0, "metal_surface_energy_J_per_m2": 1.89, "ceramic_surface_energy_mean_of_both_faces_J_per_m2": 3.64, "first_layer_above_highest_ceramic_atom_angstrom": 1.68, "first_layer_to_nearest_ceramic_atom": {"Pd–V": {"least_angstrom": 2.28, "mean_angstrom": 2.46, "film_atoms": 11, "film_atoms_near_the_least": 10, "near_means_within_angstrom": 0.35}, "Pd–C": {"least_angstrom": 2.17, "mean_angstrom": 3.04, "film_atoms": 11, "film_atoms_near_the_least": 2, "near_means_within_angstrom": 0.35}}, "in_the_top_angstrom_of_a_cell_of_the_bare_face": "4 V and 2 C", "area_angstrom2": 72.8, "film_principal_strains": [0.0312, -0.0218], "angle_as_laid_between_film_shortest_in_plane_bond_and_face_shortest_repeat_degrees": 13.7, "k_mesh": [4, 3, 1], "crystals": ["V₂C is indexed in Pbcn, with a = 4.503 Å, b = 5.727 Å, c = 4.994 Å, as DFT relaxed it. It started from the Crystallography Open Database's entry 1533881, which PET-MAD relaxed first."], "structure_relaxed_by_PET_MAD": {"cell_angstrom": [[-7.286, 0.0, 0.0], [0.0, -9.988, 0.0], [0.0, 0.0, 29.148]], "elements": ["V", "V", "V", "V", "V", "V", "V", "V", "C", "C", "C", "C", "C", "C", "C", "C", "V", "V", "V", "V", "V", "V", "V", "V", "V", "V", "V", "V", "V", "V", "V", "V", "C", "C", "C", "C", "C", "C", "C", "C", "V", "V", "V", "V", "V", "V", "V", "V", "V", "V", "V", "V", "V", "V", "V", "V", "C", "C", "C", "C", "C", "C", "C", "C", "V", "V", "V", "V", "V", "V", "V", "V", "Pd", "Pd", "Pd", "Pd", "Pd", "Pd", "Pd", "Pd", "Pd", "Pd", "Pd", "Pd", "Pd", "Pd", "Pd", "Pd", "Pd", "Pd", "Pd", "Pd", "Pd", "Pd", "Pd", "Pd", "Pd", "Pd", "Pd", "Pd", "Pd", "Pd", "Pd", "Pd", "Pd", "Pd", "Pd", "Pd", "Pd", "Pd", "Pd", "Pd", "Pd", "Pd", "Pd", "Pd"], "positions_angstrom": [[-3.346, -2.856, 5.5], [-3.346, -7.85, 5.5], [-6.988, -4.635, 5.5], [-6.988, -9.629, 5.5], [-4.463, -0.462, 6.363], [-4.463, -5.456, 6.363], [-0.82, -2.035, 6.362], [-0.82, -7.03, 6.362], [-6.268, -1.317, 5.989], [-6.268, -6.311, 5.989], [-2.626, -1.181, 5.989], [-2.626, -6.175, 5.989], [-0.141, -3.745, 7.144], [-0.141, -8.739, 7.144], [-3.784, -3.746, 7.144], [-3.784, -8.74, 7.144], [-1.968, -4.608, 7.074], [-1.968, -9.602, 7.074], [-5.611, -2.884, 7.074], [-5.611, -7.878, 7.074], [-3.015, -2.076, 7.968], [-3.015, -7.07, 7.968], [-6.658, -0.422, 7.967], [-6.658, -5.416, 7.967], [-0.512, -2.879, 8.883], [-0.512, -7.873, 8.883], [-4.155, -4.612, 8.883], [-4.155, -9.606, 8.883], [-1.57, -0.379, 9.702], [-1.57, -5.373, 9.702], [-5.213, -2.118, 9.702], [-5.213, -7.112, 9.702], [-7.048, -1.248, 9.756], [-7.048, -6.242, 9.756], [-3.406, -1.248, 9.756], [-3.406, -6.242, 9.756], [-0.914, -3.756, 10.655], [-0.912, -8.74, 10.651], [-4.556, -3.741, 10.657], [-4.558, -8.734, 10.658], [-6.385, -4.624, 10.7], [-6.384, -9.608, 10.685], [-2.741, -2.87, 10.697], [-2.744, -7.868, 10.697], [-3.794, -0.369, 11.543], [-3.798, -5.366, 11.547], [-0.147, -2.134, 11.526], [-0.158, -7.117, 11.552], [-5.016, -2.862, 12.418], [-5.023, -7.834, 12.417], [-1.397, -4.627, 12.423], [-1.383, -9.644, 12.401], [-6.052, -0.348, 13.263], [-6.089, -5.35, 13.315], [-2.443, -2.117, 13.269], [-2.432, -7.151, 13.289], [-4.244, -1.208, 13.322], [-4.257, -6.205, 13.327], [-0.602, -1.292, 13.279], [-0.629, -6.252, 13.328], [-5.489, -3.745, 14.246], [-5.414, -8.753, 14.232], [-1.84, -3.75, 14.232], [-1.762, -8.75, 14.209], [-3.675, -4.573, 14.34], [-3.576, -9.618, 14.44], [-7.293, -2.899, 14.333], [-7.256, -7.862, 14.336], [-0.869, -0.315, 14.944], [-1.115, -5.383, 15.021], [-4.812, -2.081, 14.965], [-4.598, -7.197, 14.979], [-8.386, -7.245, 16.79], [-13.163, -6.251, 16.741], [-10.379, -5.495, 16.727], [-9.063, -9.974, 17.063], [-6.397, -9.036, 16.645], [-10.982, -8.166, 16.961], [-9.668, -12.549, 16.003], [-6.925, -11.717, 16.738], [-11.612, -10.801, 16.942], [-7.722, -14.279, 16.994], [-12.272, -13.638, 16.868], [-9.932, -6.963, 19.145], [-7.315, -6.044, 19.14], [-11.941, -5.206, 19.11], [-10.616, -9.697, 19.257], [-7.934, -8.774, 19.157], [-12.631, -7.88, 19.112], [-11.245, -12.428, 19.128], [-8.612, -11.591, 19.113], [-13.272, -10.595, 19.114], [-9.331, -14.247, 19.126], [-6.571, -13.304, 19.187], [-11.526, -6.714, 21.402], [-8.877, -5.805, 21.402], [-6.228, -4.897, 21.402], [-12.189, -9.438, 21.402], [-9.54, -8.53, 21.402], [-6.89, -7.622, 21.402], [-12.851, -12.162, 21.402], [-10.202, -11.254, 21.402], [-7.553, -10.346, 21.402], [-10.864, -13.978, 21.402], [-8.215, -13.07, 21.402], [-8.436, -7.319, 23.648], [-13.072, -6.411, 23.648], [-10.423, -5.503, 23.648], [-9.098, -10.043, 23.648], [-6.449, -9.135, 23.648], [-11.085, -8.227, 23.648], [-9.76, -12.767, 23.648], [-7.111, -11.859, 23.648], [-11.747, -10.951, 23.648], [-7.773, -14.583, 23.648], [-12.41, -13.675, 23.648]]}, "structure_relaxed_by_DFT": {"cell_angstrom": [[-7.286, 0.0, 0.0], [0.0, -9.988, 0.0], [0.0, 0.0, 29.148]], "elements": ["V", "V", "V", "V", "V", "V", "V", "V", "C", "C", "C", "C", "C", "C", "C", "C", "V", "V", "V", "V", "V", "V", "V", "V", "V", "V", "V", "V", "V", "V", "V", "V", "C", "C", "C", "C", "C", "C", "C", "C", "V", "V", "V", "V", "V", "V", "V", "V", "V", "V", "V", "V", "V", "V", "V", "V", "C", "C", "C", "C", "C", "C", "C", "C", "V", "V", "V", "V", "V", "V", "V", "V", "Pd", "Pd", "Pd", "Pd", "Pd", "Pd", "Pd", "Pd", "Pd", "Pd", "Pd", "Pd", "Pd", "Pd", "Pd", "Pd", "Pd", "Pd", "Pd", "Pd", "Pd", "Pd", "Pd", "Pd", "Pd", "Pd", "Pd", "Pd", "Pd", "Pd", "Pd", "Pd", "Pd", "Pd", "Pd", "Pd", "Pd", "Pd", "Pd", "Pd", "Pd", "Pd", "Pd", "Pd"], "positions_angstrom": [[-3.346, -2.856, 5.5], [-3.346, -7.85, 5.5], [-6.988, -4.635, 5.5], [-6.988, -9.629, 5.5], [-4.463, -0.462, 6.363], [-4.463, -5.456, 6.363], [-0.82, -2.035, 6.362], [-0.82, -7.03, 6.362], [-6.268, -1.317, 5.989], [-6.268, -6.311, 5.989], [-2.626, -1.181, 5.989], [-2.626, -6.175, 5.989], [-0.141, -3.745, 7.144], [-0.141, -8.739, 7.144], [-3.784, -3.746, 7.144], [-3.784, -8.74, 7.144], [-1.968, -4.608, 7.074], [-1.968, -9.602, 7.074], [-5.611, -2.884, 7.074], [-5.611, -7.878, 7.074], [-3.015, -2.076, 7.968], [-3.015, -7.07, 7.968], [-6.658, -0.422, 7.967], [-6.658, -5.416, 7.967], [-0.512, -2.879, 8.883], [-0.512, -7.873, 8.883], [-4.155, -4.612, 8.883], [-4.155, -9.606, 8.883], [-1.57, -0.379, 9.702], [-1.57, -5.373, 9.702], [-5.213, -2.118, 9.702], [-5.213, -7.112, 9.702], [-7.048, -1.248, 9.756], [-7.048, -6.242, 9.756], [-3.406, -1.248, 9.756], [-3.406, -6.242, 9.756], [-0.902, -3.767, 10.646], [-0.902, -8.749, 10.641], [-4.547, -3.729, 10.65], [-4.55, -8.721, 10.655], [-6.368, -4.629, 10.707], [-6.368, -9.61, 10.697], [-2.729, -2.866, 10.704], [-2.73, -7.866, 10.7], [-3.792, -0.359, 11.534], [-3.798, -5.355, 11.532], [-0.131, -2.149, 11.513], [-0.153, -7.126, 11.532], [-5.031, -2.828, 12.392], [-5.036, -7.816, 12.404], [-1.406, -4.648, 12.398], [-1.397, -9.677, 12.362], [-6.072, -0.33, 13.258], [-6.099, -5.315, 13.282], [-2.448, -2.137, 13.221], [-2.452, -7.175, 13.222], [-4.255, -1.192, 13.29], [-4.278, -6.194, 13.297], [-0.61, -1.304, 13.24], [-0.649, -6.26, 13.282], [-5.454, -3.721, 14.217], [-5.438, -8.721, 14.241], [-1.815, -3.759, 14.212], [-1.772, -8.775, 14.139], [-3.662, -4.59, 14.333], [-3.617, -9.588, 14.402], [-7.29, -2.883, 14.337], [-7.304, -7.859, 14.297], [-0.934, -0.369, 14.924], [-1.069, -5.413, 15.005], [-4.795, -2.046, 14.962], [-4.554, -7.151, 14.991], [-8.363, -7.287, 16.724], [-13.218, -6.214, 16.621], [-10.375, -5.512, 16.69], [-9.014, -9.968, 17.027], [-6.308, -9.057, 16.382], [-10.923, -8.175, 16.902], [-9.668, -12.549, 15.934], [-6.9, -11.717, 16.688], [-11.556, -10.802, 16.9], [-7.777, -14.249, 16.942], [-12.295, -13.661, 16.777], [-9.91, -6.975, 19.068], [-7.29, -6.049, 19.038], [-11.928, -5.211, 19.007], [-10.604, -9.708, 19.175], [-7.901, -8.776, 19.058], [-12.625, -7.891, 18.98], [-11.227, -12.448, 19.023], [-8.595, -11.608, 19.027], [-13.255, -10.597, 19.018], [-9.32, -14.262, 19.059], [-6.551, -13.316, 19.091], [-11.527, -6.734, 21.297], [-8.878, -5.825, 21.297], [-6.228, -4.917, 21.297], [-12.189, -9.458, 21.297], [-9.54, -8.55, 21.297], [-6.891, -7.642, 21.297], [-12.852, -12.182, 21.297], [-10.202, -11.274, 21.297], [-7.553, -10.366, 21.297], [-10.865, -13.998, 21.297], [-8.215, -13.09, 21.297], [-8.436, -7.339, 23.544], [-13.072, -6.431, 23.544], [-10.423, -5.523, 23.544], [-9.098, -10.063, 23.544], [-6.449, -9.155, 23.544], [-11.085, -8.247, 23.544], [-9.761, -12.787, 23.544], [-7.111, -11.879, 23.544], [-11.748, -10.971, 23.544], [-7.774, -14.603, 23.544], [-12.41, -13.695, 23.544]]}, "work_of_adhesion_is_capped": "The calculated work to part is larger than the metal's own work of cohesion, so the work of adhesion is the latter. The work to part is the interface's, and a margin of under about 0.1 J/m² doesn't settle which would break first.", "notes_on_the_results": {"warnings": ["By PET-MAD's energies of known phases, these two would react, by 0.10 eV an atom. This is their contact before any new phase has grown."]}, "run_times": ["search of a film's placings with PET-MAD (116 atoms): 152 s on 16 vCPUs (AMD EPYC).", "r²SCAN+rVV10 relaxation of a slab, 5 runs (44 to 116 atoms): 60 to 658 s each on 16 vCPUs (AMD EPYC, Intel Xeon)."]}